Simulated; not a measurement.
{"formula": "MgGa2SnN4", "space_group": "I-42m", "property": "barrier to an ion's migration", "of": {"ion": "Mg", "charge": 2, "mechanism": "interstitial", "path": "the easiest that leads in all three directions"}, "method": {"name": "r²SCAN in a supercell, on paths from nudged elastic bands in the learned potential PET-MAD", "program": "The DFT code, with UPET 0.3.1 and ASE 3.30 for the paths", "known_error": "For insulators' own interstitials we have compared only four barriers with measurements, and plain r²SCAN was 0.2 to 0.4 eV too low for F in three fluorites, and 0.06 for Ag in AgBr; the highest of those barriers is about 1.0 eV."}, "notes": ["The barrier is the least energy, above the lowest form of one isolated interstitial, at which the hops that were found join into one network in three directions. The energy to make the interstitial, its binding to other defects, and zero-point motion are left out.", "The supercell has 64 atoms and repeats every 9.3 Å, with the crystal's lattice held. The interstitial is made by adding Mg²⁺, against a uniform background charge, so no polaron goes with it.", "The potential's own figures, the hops' lengths, the neighbours at the saddle and the size corrections come from structures that the learned potential PET-MAD relaxed and DFT didn't. The potential was trained on r²SCAN, and has no notion of charge.", "Each energy has its own size correction, for the strain between the defect and its periodic copies, which the potential finds in a cell of 320 atoms.", "The search follows a limited number of forms and hops, and can miss a lower path.", "Fixed settings of the search for hops, unless a run says otherwise: BFGS relaxes the defect's forms to 0.015 eV/Å or for 150 steps, whichever comes first. Each hop is first relaxed halfway along, in up to 5 of the roomiest ways past the atoms in between. Only hops that may bear on a barrier, and a few more, get a band, by one of those ways. Another way gets one only if its middle lies below that band's top, so a lower way can be missed. A band starts with 5 to 9 images between its ends, and has springs of 1 eV/Å² and the improved tangent. FIRE moves it to 0.3 eV/Å or for 25 steps, and then, with its top image climbing and looser limits for the others, to 0.04 eV/Å or for 80 steps. A band that passes a resting place is split there. A top image that hasn't settled is then moved on its own, by BFGS. A hop is given up if its ends relax to other places, if over 0.12 eV/Å is left on its top image, or if an atom jumps over 2.2 Å between images. In a larger cell BFGS relaxes each form and saddle to 0.01 eV/Å or for 110 steps, with a saddle kept from moving along its unstable mode, or along its band if none is found. It counts as lost there if its fastest atom's distance to one of its 4 nearest neighbours changes by over 0.3 Å. Any band still running 120 minutes into the search is stopped, and so is any relaxation at 180 minutes.", "Fixed settings of the denser bands in PET-MAD: up to 12 hops that still have no saddle, and may decide the easiest path or the barrier that was asked for, get such bands from two starts, and keep the lower. Those have 7 to 35 images between their ends, whatever number the run has set, and springs of 5 eV/Å². FIRE moves them whole for up to 250 steps, and only then do their top images climb, by BFGS. They are given up 220 minutes into the search, and in this potential the search's other two limits on time are 180 minutes longer than usual.", "Fixed settings of DFT's correction of a hop: it takes up to 10 quasi-Newton steps, which start from the potential's force constants and move no atom over 0.2 Å. They end once the next is predicted to change the energy by under 0.02 eV, or 0.06 after the last that is allowed, and that change is added. A saddle whose first forces reach 0.15 eV/Å (rms) is also tested by a step off it, if any step is left.", "The values leave out spin–orbit coupling.", "The remaining notes are on the crystal's structure and ground state.", "The gap in r²SCAN is typically 20 to 30% too narrow, by our tests."], "caution": "Some of these results are doubtful; see the notes after them.", "values": {"barrier_in_all_three_directions_eV": 2.19, "hops_calculated_in_DFT": [{"between": "two like interstitial sites", "length_Å": 3.29, "saddle_above_the_lowest_form_eV": 2.19}], "neighbours_of_the_moving_ion": {"at_the_limiting_saddle": "3 N at 1.88 to 2.11 Å and 2 Ga at 2.30 to 2.34 Å", "nearest_other_atom_there": "Sn at 2.52 Å", "nearest_N_there_had_they_not_moved": "1.62 to 2.23 Å"}, "size_correction_in_the_barrier_eV": -0.24, "by_the_learned_potential_alone": {"barrier_in_all_three_directions_eV": 2.24, "energies_along_the_limiting_hop_without_size_correction_eV": [0.0, 0.81, 1.8, 2.04, 2.27, 2.48, 2.04, 0.74, 0.0], "limiting_hop_bows_by_Å": 0.8}}, "structure": {"cell": {"a": 4.642, "c": 9.333}, "sites": [["Mg", "2a", 0, 0, 0], ["Ga", "4d", 0, 0.5, 0.25], ["Sn", "2b", 0, 0, 0.5], ["N", "8i", 0.2499, 0.2499, 0.1336]], "relaxed_in": "r²SCAN", "starting_structure": "a calculated one from the Alexandria database"}, "ground_state": {"method": "r²SCAN", "program": "dft", "energy_above_hull_meV_per_atom": 44, "magnetic_order": "none"}, "notes_on_the_results": {"notes": ["As the potential relaxes it, without DFT, the interstitial is at (0.50, 0.50, 0.26), with 4 N at 1.92 to 1.98 Å, 4 Ga at 2.52 Å, 1 Sn at 2.64 Å and 1 Mg at 2.51 Å.", "For the interstitial and the saddle, DFT's energy is that of a structure which the potential relaxed and DFT didn't, since DFT's forces on it were already small. The path also needs 1 other kind of hop, with a lower saddle, which this calculation left to the potential.", "On the potential's interstitial and saddle, r²SCAN found forces of 0.08 eV/Å (rms), for which the change from relaxing, under 0.02 eV, was only estimated.", "Of 5 candidate hops, the potential has a finished band for each. With no correction for the cell's size, it has the limiting hop's top at 2.48 eV. The lowest hops that this calculation left to the potential are one in which 2 atoms move together, by 2.22 and 2.22 Å, with its top at 1.38 eV; one of 4.64 Å along a, at 2.63 eV by a path that bows 2.2 Å.", "The easiest path takes 2.19 eV, by a calculation that rests partly on structures which only the potential relaxed.", "In the supercell the potential has 2.48 eV for the saddle that limits its own easiest path, and on the same structures, with no atom moved, a second potential, PET-OMat, has 2.31 eV."]}, "run_times": {"this_property": ["The learned potential PET-MAD, relaxations and nudged elastic bands for an interstitial's hops, then single points of the smaller cell in PET-OMat (65 atoms, at least 5 paths, minima and saddles relaxed again with 321 atoms): 40 min on 16 vCPUs (Intel Xeon).", "The learned potential PET-MAD, finite-difference Hessian to precondition DFT's steps, 2 runs (65 atoms): 41 to 42 s each on 4 vCPUs (Intel Xeon).", "r²SCAN single point, 2 runs (65 atoms, 1 k-point, charged cell): 17 to 19 s each on 4 vCPUs (AMD EPYC).", "Together these used 11 vCPU-hours."]}}